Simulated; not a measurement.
{"formula": "Pr6Fe13Au", "space_group": "I4/mcm", "property": "orbital make-up of the electronic states", "method": {"name": "r²SCAN, with Löwdin's projections of the states", "program": "our DFT code", "known_error": "In our tests on 61 crystals, our DFT code and VASP agreed within 0.05 eV on a centre and 1 point on a share nine times in ten, but another choice of orbitals often changes a share by 10 to 60% of itself, and typically moves a centre by 0.1 eV, or by 0.3 for an early metal's d and 0.7 for a metal's p."}, "notes": ["Our DFT code projects the states on free atoms' orbitals, made orthogonal by Löwdin's method, and our own script averages over energy, so counts and shares are approximate.", "A shell's centre is the mean energy of the middle 80% of its filled states, over all its element's atoms, and its marks are the means around their 10% and 90% points. Its count includes its share of the bonds, so a formally empty shell has one too.", "Energies are from the Fermi level, and states are counted down to −12 eV, or −17 for Pr 5d. A shell may have gaps between its marks, so its centre is a mean and needn't be a level. Weight in a distant band can pull a mark far out, and the centre too.", "Densities of states are of both spins, and are converged to about 5%, except beside narrow peaks and in dips. Those at the Fermi level are averaged over about 0.1 eV, so beside a steep edge they take in its tail.", "The rest of the states lies in shells that aren't named, such as most elements' outer s, or in no orbital, as between the atoms. Most metals' empty p shells aren't projected on, so their neighbours' counts and shares take in part of that weight.", "The d shell of Pr is wide enough to take in part of the neighbours' states, so its weight in the filled states and at the Fermi level can be too high.", "These states are calculated without spin–orbit coupling, which would split Au 5d.", "The remaining notes are on the crystal's structure and ground state.", "Pr is calculated as trivalent, with its 4f electrons held in the core, so their moment and levels are left out. Its PAW file is pslibrary's, regenerated with an added f projector that was set by agreement with VASP.", "r²SCAN puts the magnetic metals Cr, Fe and Co too low in energy beside many of their compounds, so one that has been made can seem unstable, most of all where that element is among its competing phases.", "r²SCAN can give a metal moments that are too large, or that the real one lacks, and can choose the wrong order."], "caution": "The crystal's structure or ground state is in some doubt; see the notes after the results.", "structure": {"cell": {"a": 8.142, "c": 23.02}, "sites": [["Pr", "8f", 0, 0, 0.1117], ["Pr", "16l", 0.1613, 0.6613, 0.19], ["Fe", "4d", 0, 0.5, 0], ["Fe", "16k", 0.0678, 0.207, 0], ["Fe", "16l", 0.115, 0.615, 0.4067], ["Fe", "16l", 0.1774, 0.6774, 0.0589], ["Au", "4a", 0, 0, 0.25]], "relaxed_in": "r²SCAN", "starting_structure": "a calculated one from the Materials Project"}, "values": {"filled_shells": {"Pr 5d": {"electrons_per_atom": 2.5, "centre_eV": -1.47, "lower_mark_eV": -4.2, "upper_mark_eV": -0.2}, "Fe 3d": {"electrons_per_atom": 6.7, "centre_eV": -2.54, "lower_mark_eV": -4.4, "upper_mark_eV": -0.9}, "Au 5d": {"electrons_per_atom": 9.6, "centre_eV": -4.72, "lower_mark_eV": -4.9, "upper_mark_eV": -4.5}}, "states_at_the_fermi_level_per_eV_per_atom": 0.84, "mean_states_per_eV_per_atom_in_ranges_from_the_fermi_level": {"−1.5 to 0 eV": 1.2, "−0.3 to 0 eV": 0.79, "0 to 0.3 eV": 0.78, "0 to 1.5 eV": 0.93}, "shares_at_the_fermi_level_percent": {"Fe 3d": 42, "Pr 5d": 37, "the rest": 21}, "states_at_the_fermi_level_per_eV_per_atom_of_its_element": {"Pr 5d": 1.03, "Fe 3d": 0.55, "Au 5d": 0.076}}, "ground_state": {"method": "r²SCAN", "program": "our DFT code", "energy_above_hull_meV_per_atom": 38, "magnetic_order_without_4f_moments": "antiferromagnetic", "kind_of_order_is_decided_in_this_method": false}, "notes_on_the_results": {"notes": ["Within 1.5 eV of the Fermi level the density of states, per eV and atom and averaged over about 0.1 eV, is highest (1.72) at −1.45 eV. Within 1.5 eV of the Fermi level it is lowest (0.62) at +0.60 eV.", "The remaining notes are on the crystal's structure and ground state.", "The magnetic order is undecided, since the lowest states are too close to rank with confidence."]}, "run_times": {"this_property": ["Our DFT code, r²SCAN single point with density of states (80 atoms, 75 k-points, 192-point k-mesh for the density of states, spin-polarised): 34 min on 16 vCPUs (Intel Xeon)."]}}